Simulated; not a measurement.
{"step": "CHCH2CH2C* → CCH2CH2C* + H*", "face": "Ru(0001)", "about": "Part of a network of reactions for the thermal atomic layer deposition of Ru on itself. The slab was cut from the crystal at rev-vdW-DF2's lattice (a = 2.711, c = 4.276 Å), and is 6.4 Å thick, with its lowest 50% of atoms held. In rev-vdW-DF2's tests of this slab with Cl, CO and an adatom, a finer k-mesh than the energies' moved an energy of adsorption by up to 0.01 eV (0.5%), a wider cell (where the site was the same) by 0.01 eV (0.6%), and more held layers by 0.07 eV (3.3%), where the percentages are of those energies' mean size.", "method": "Plane-wave PAW DFT in our DFT code. rev-vdW-DF2 made the structures and vibrations, from starts that learned potentials proposed, and r²SCAN+rVV10, optB88-vdW and RPBE are single points on those structures. optB88-vdW is close kin to rev-vdW-DF2, so their agreement shows little, and RPBE has no dispersion, so it binds large fragments too weakly. A star marks what is adsorbed. Each fragment is alone in its cell on a clean face, where a film that grows is crowded and rough. Energies are electronic, with no zero-point energy unless they say so. The slab is Ru64, with its lowest 32 atoms held, in a cell of 1.02 nm² by 22.5 Å, with a dipole correction. Its k-mesh is 2×2 shifted for structures and 3×3 shifted for energies, which are extrapolated from a Gaussian smearing of 0.2 eV. Each energy had a search for lower electronic states. rev-vdW-DF2's also tested for a magnet, and the other methods have spin only where it found one. Wavenumbers are with the slab held still, so by the reduced mass the stretch of a bond to one of its atoms is too low, by up to about half where that atom is much the lighter. Reactants and products are each at their lowest found, and apart, from runs that aren't among those timed here. Atoms count as bonded within 1.22 times the sum of their covalent radii plus 0.1 Å, and hollows of different stacking aren't told apart.", "search": "The learned potential PET-MAD began 18 scans and 40 guesses with the bonds half made, and refined the lowest, which it also tried at 24 other places. Another learned potential climbed from 32 copies of the lowest tops. DFT tried 2 of the lowest paths, and a lower one may exist. Moves between sites and conformers are taken to be faster than the step. One calculator jumped between all these structures, which is the likely cause of any warning on its trajectory's energy.", "known_errors": ["Against 15 barriers of small molecules on Ru, Rh, Ir and NiAl, derived from measurements (three are those of functionals that match molecular beams, one of them RPBE), the mean absolute error was 0.41 eV (46% of the mean size) in rev-vdW-DF2, 0.50 (55%) in r²SCAN+rVV10, 0.35 (39%) in optB88-vdW and 0.16 (18%) in RPBE. On average rev-vdW-DF2 put the 7 from the gas 0.56 eV (77%) too low, the 5 splittings on the surface 0.29 eV (31%) too low and the 3 recombinations 0.28 eV (22%) too high. In rev-vdW-DF2, 29 differences between them of over 0.2 eV (0.87 on average) were 58% off, and 86% had the right sign. So rev-vdW-DF2 missed our pass mark (0.2 eV and 25%, with differences under 50% off and 85% right in sign). RPBE met it. Trends between faces are barely tested. No measured case had a halogen, a precursor or a large ligand, or was on Mo or a silicide.", "A random 162 steps were searched again on PET-MAD alone, about three times as hard and from another seed. In rev-vdW-DF2 its top was over 0.1 eV lower (about 14% of a typical barrier) in 24, and that much higher in 11. Only 10 of the lower ones were converged saddles that lead to the products, and those were at most 0.5 eV lower.", "As a test of the program alone, VASP made r²SCAN+rVV10 single points on the same structures for 1099 steps of smaller fragments without spin. Its barriers differed from our DFT code's by a mean 0.004 eV (0.6% of their mean size), and by at most 0.03."], "outcome": "The top is a saddle that was converged on DFT's forces, with a negative curvature along its mode. DFT relaxations from its two sides gave the structures before and after it. Those could stop at 0.05 eV/Å, so either may be a shelf and no true minimum.", "top_above_the_reactants_eV": {"rev-vdW-DF2": 0.11, "r²SCAN+rVV10": 0.11, "optB88-vdW": 0.13, "RPBE": 0.12, "range": "0.02 eV, 17% of their mean size (0.02 eV without RPBE)"}, "reaction_energy_eV": {"rev-vdW-DF2": -0.45, "r²SCAN+rVV10": -0.48, "optB88-vdW": -0.43, "RPBE": -0.43, "range": "0.05 eV, 11% of their mean size (0.05 eV without RPBE)", "signs": "agree"}, "rates": {"about": "By transition-state theory, at kT/h over the highest in free energy of the top and the two sides, with no tunnelling, diffusion or count of equivalent paths. Where two fragments meet, a constant is per site, and is to be multiplied by both coverages. The adsorbate's atoms vibrate harmonically on a rigid slab, with imaginary modes and those under 50 cm⁻¹ raised to that, which understates the entropy of what is loosely bound.", "°C": [200, 300, 400], "forward": {"rev-vdW-DF2_zero_point_change_to_the_top_eV": -0.09, "rev-vdW-DF2_prefactor_over_the_top_at_300_°C_per_s": "8.2e+12", "log10_rate_constant_per_s": {"rev-vdW-DF2": [12.6, 12.7, 12.8], "r²SCAN+rVV10": [12.6, 12.7, 12.8], "optB88-vdW": [12.4, 12.6, 12.7], "RPBE": [12.5, 12.7, 12.7], "range": [0.2, 0.1, 0.1], "range_without_RPBE": [0.2, 0.1, 0.1]}}, "backward": {"rev-vdW-DF2_zero_point_change_to_the_top_eV": -0.01, "rev-vdW-DF2_prefactor_over_the_top_at_300_°C_per_s": "1.0e+13", "log10_rate_constant_per_s": {"rev-vdW-DF2": [7.1, 8.2, 8.9], "r²SCAN+rVV10": [6.8, 7.9, 8.7], "optB88-vdW": [7.1, 8.1, 8.9], "RPBE": [7.2, 8.2, 9.0], "range": [0.4, 0.3, 0.3], "range_without_RPBE": [0.3, 0.3, 0.2]}}}, "in_rev-vdW-DF2": {"apart": {"CHCH2CH2C*": "C to 3 Ru (×2); H to 1 Ru", "CCH2CH2C*": "C to 3 Ru (×2)", "H*": "H to 3 Ru"}, "along_the_path": {"before": {"eV_against_the_top_on_the_structures_mesh": -0.11, "parting_C8–H9_Å": 1.21, "bonded": "C to 3 Ru (×2); H to 1 Ru"}, "top": {"eV_against_the_top_on_the_structures_mesh": 0.0, "parting_C8–H9_Å": 1.53, "bonded": "C to 3 Ru (×2); H to 1 Ru"}, "after": {"eV_against_the_top_on_the_structures_mesh": -0.58, "parting_C8–H9_Å": 3.21, "bonded": "C to 3 Ru (×2); H to 3 Ru"}}, "at_the_top": {"bonds_to_the_slab_Å": {"C1–Ru(s)": [2.01, 2.03, 2.04], "C8–Ru(s)": [2.04, 2.07, 2.08], "H9–Ru(s)": [1.67]}, "own_bonds_Å": {"C1–C2": 1.51, "C2–H3": 1.1, "C2–H4": 1.1, "C2–C5": 1.56, "C5–H6": 1.1, "C5–H7": 1.1, "C5–C8": 1.52}, "bader_charge_e": -0.8, "bader_charges_e": {"C1": -0.5, "C2": 0.04, "H3": 0.02, "H4": 0.03, "C5": 0.06, "H6": 0.02, "H7": 0.02, "C8": -0.44, "H9": -0.05}, "work_function_eV": {"clean": 5.3, "with_it": 4.69}, "d_band_centre_of_the_bonded_atoms_when_clean_eV": -1.46, "largest_move_of_a_slab_atom_Å": 0.12, "wavenumbers_cm-1": "709i 100 141 242 342 376 395 445 475 538 654 754 899 921 1021 1043 1109 1155 1211 1256 1393 1406 1868 2910 2916 2941 2958", "structure_Å": "C1 0.00 0.00 1.29; C2 -0.43 0.28 2.71; H3 -1.15 -0.48 3.05; H4 0.44 0.21 3.38; C5 -1.06 1.71 2.79; H6 -0.35 2.39 3.30; H7 -1.99 1.70 3.39; C8 -1.30 2.25 1.39; H9 -1.46 3.73 1.76; Ru(s) -1.38 -0.87 0.07; Ru(s) 1.43 -0.83 0.11; Ru(s) 0.06 1.57 0.03; Ru(s) -2.73 1.52 0.09; Ru(s) -1.31 3.89 0.10"}}, "run_times": ["a search for a fragment's poses with the learned potential PET-MAD (73 atoms): 428 s on 16 vCPUs (Intel Xeon).", "a search for a step's saddles with the learned potential PET-MAD (73 atoms): 287 s on 16 vCPUs (AMD EPYC).", "rev-vdW-DF2 search for a saddle and its ends in our DFT code, with the learned potential PET-MAD choosing the steps (73 atoms): 947 s on 16 vCPUs (Intel Xeon).", "rev-vdW-DF2 relaxation of a slab in our DFT code (64 atoms): 29 s on 16 vCPUs (AMD EPYC).", "rev-vdW-DF2 single point on a slab in our DFT code, with a search for lower electronic states, 3 runs (64 to 73 atoms): 16 to 622 s each on 16 vCPUs (AMD EPYC, Intel Xeon).", "r²SCAN+rVV10 single point on a slab in our DFT code, with a search for lower electronic states, 2 runs (64 to 73 atoms): 130 to 137 s each on 16 vCPUs (AMD EPYC).", "optB88-vdW single point on a slab in our DFT code, with a search for lower electronic states, 2 runs (64 to 73 atoms): 32 to 95 s each on 16 vCPUs (AMD EPYC, Intel Xeon).", "RPBE single point on a slab in our DFT code, with a search for lower electronic states, 2 runs (64 to 73 atoms): 24 to 55 s each on 16 vCPUs (AMD EPYC, Intel Xeon).", "searches for saddles and their ends with a learned potential, and not DFT (73 atoms): 14 s on one shared H100.", "rev-vdW-DF2 force constants of an adsorbate by finite differences in our DFT code, 2 runs (73 atoms): 287 to 1,570 s each on 16 vCPUs (AMD EPYC, Intel Xeon)."]}